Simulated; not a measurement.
{"formula": "BaAg2SiSe3S", "space_group": "P1", "property": "relaxed structure and formation energy", "method": {"name": "r²SCAN+rVV10", "program": "dft", "known_error": "On compounds with a large volume per atom in our tests, it missed measured formation enthalpies by 0.06 eV per atom and volumes by 1.7% on average. Its competing phases and elements may have used any of our builds. Put on one zero, their energies agreed within 0.13 meV per atom in nine of ten, but about one magnetic run in fifty ended in another state."}, "notes": ["A learned potential took the relaxation's first steps, and DFT finished it. No distortion of lower symmetry was looked for, except any that an order of spins or orbitals brings, so the crystal may be unstable against one.", "The hull is built from a list of measured and predicted phases of these elements, in the same method. Most of those were relaxed by a learned potential and then loosely by DFT, which in a few left the potential's cell as it was.", "In our tests the cohesive energies of 22 transition metals missed by 0.4 eV per atom on average, and a compound carries its elements' errors in proportion.", "A label such as Ag1 counts that element's sites, in the structure's order.", "The formation energy is relative to fcc Ag, bcc Ba, diamond Si, trigonal Se and orthorhombic S₈.", "Our list of phases has no other structure of this formula, so none was compared.", "r²SCAN+rVV10 puts Cu's and Ag's filled d levels too high, so such a compound's gap is typically 0.6 to 1.1 eV too narrow, and can close."], "structure": {"cell": {"a": 6.339, "b": 6.43, "c": 6.42, "alpha": 112.78, "beta": 114.26, "gamma": 101.07}, "sites": [["Ag", "1a", 0, 0, 0], ["Ag", "1a", 0.3669, 0.3692, 0.9712], ["Ba", "1a", 0.1791, 0.6934, 0.476], ["Si", "1a", 0.6983, 0.1868, 0.4789], ["Se", "1a", 0.3526, 0.8413, 0.1019], ["Se", "1a", 0.6511, 0.5294, 0.4799], ["Se", "1a", 0.7193, 0.2191, 0.8541], ["S", "1a", 0.0312, 0.1668, 0.4844]], "relaxed_in": "r²SCAN+rVV10", "before_relaxation": {"source": "a calculated one from the Open Quantum Materials Database", "space_group": "P1", "cell": {"a": 6.498, "b": 6.545, "c": 6.568, "alpha": 112.02, "beta": 115.85, "gamma": 100.47}, "sites": [["Ag", "1a", 0, 0, 0], ["Ag", "1a", 0.3634, 0.3686, 0.9838], ["Ba", "1a", 0.1823, 0.6873, 0.494], ["Si", "1a", 0.6976, 0.1856, 0.4957], ["Se", "1a", 0.348, 0.8439, 0.1243], ["Se", "1a", 0.6528, 0.5241, 0.4863], ["Se", "1a", 0.7162, 0.2169, 0.8663], ["S", "1a", 0.0263, 0.1645, 0.5033]]}}, "values": {"formation_energy_eV_per_atom": -0.955, "energy_above_hull_meV_per_atom": 8, "cohesive_energy_eV_per_atom": 4.03, "band_gap_eV": 0.86, "gap_is_direct": false, "least_direct_gap_eV": 1.12, "density_g_per_cm3": 5.4, "volume_Å3_per_atom": 24.98, "magnetic_order": "none", "dimensions_of_bonding": 3, "is_polar": true, "nearest_neighbours_Å": {"Si–S": 2.13, "Si–Se": 2.28, "Ag–S": 2.51, "Ag–Se": 2.58, "Ba–Se": 3.32}, "neighbours": {"Ag1": "3 Se (2 at 2.58 and 1 at 2.96 Å), 1 S at 2.77 Å and 1 Ag at 3.11 Å [AgSe₃S, with angles of 90 to 163°]", "Ag2": "1 S at 2.51 Å, 3 Se (1 at 2.61 and 2 at 2.85 Å) and 1 Ag at 3.11 Å [AgSSe₃, with angles of 90 to 169°]", "Ba": "6 Se at 3.32 to 3.38 Å and 2 S at 3.34 and 3.36 Å [BaSe₆S₂ triangular dodecahedron]", "Si": "1 S at 2.13 Å and 3 Se at 2.28 Å [SiSSe₃ tetrahedron, angles 105 to 112°]", "Se1 and Se3": "1 Si at 2.28 Å, 2 Ag at 2.58 to 2.85 Å and 2 Ba at 3.36 to 3.38 Å", "Se2": "1 Si at 2.28 Å, 2 Ag at 2.61 and 2.96 Å and 2 Ba at 3.32 and 3.35 Å", "S": "1 Si at 2.13 Å, 2 Ag at 2.51 and 2.77 Å and 2 Ba at 3.34 and 3.36 Å"}, "shortest_distances_of_other_pairs_Å": {"Ag–Si": 3.68, "Ag–Ba": 3.82}, "lowest_mixture_of_other_formulas": [{"formula": "BaAg2SiSe4", "space_group": "I222", "share_of_atoms": 0.4, "formation_energy_eV_per_atom": -0.92, "structure_is_from": "OQMD"}, {"formula": "Ag8SiSe6", "space_group": "Pmn2_1", "share_of_atoms": 0.281, "formation_energy_eV_per_atom": -0.23, "structure_is_from": "Alexandria"}, {"formula": "Ba2SiSe2S2", "space_group": "P2_1/m", "share_of_atoms": 0.219, "formation_energy_eV_per_atom": -1.835, "structure_is_from": "OQMD"}, {"formula": "BaSi2S5", "space_group": "Fd-3m", "share_of_atoms": 0.1, "formation_energy_eV_per_atom": -1.289, "structure_is_by_analogy": true}], "energy_above_that_mixture_meV_per_atom": 8}, "notes_on_the_results": {"notes": ["Through its 3 Se and 1 S, each Ag shares edges with 4 Ba, and corners with 4 Ag (Ag–S/Se–Ag 135 to 140°) and 4 Si. Through its 6 Se and 2 S, Ba shares edges with 8 Ag and 2 Si, and corners with 8 Ba and 4 Si. Through its 3 Se and 1 S, Si shares edges with 2 Ba, and corners with 8 Ag and 4 Ba.", "No moments survive from a start with parallel spins.", "The band gap is indirect, from the zone-boundary point k = (0.5, 0.5, −0.5) to Γ. The least direct gap lies at the zone-boundary point k = (0.5, 0.5, −0.5). Here k is in the reciprocal axes of the conventional cell."]}, "run_times": {"relaxation_and_ground_state": ["The learned potential PET-MAD, first guess at the structure, which DFT may not use (8 atoms): 14 s on 4 vCPUs (AMD EPYC).", "r²SCAN+rVV10 single point, 2 runs (8 atoms): 12 s (4×4×4 k-mesh, spin-polarised) and 14 s (6×6×6 k-mesh) on 16 vCPUs (AMD EPYC).", "r²SCAN+rVV10 relaxation (8 atoms, 5×5×5 k-mesh, 8 steps): 24 s on 16 vCPUs (AMD EPYC).", "r²SCAN+rVV10 single point with band energies, 2 runs (8 atoms, 5×5×5 k-mesh): 13 s (bands at 30 k-points) and 17 s (bands at 373 k-points) on 16 vCPUs (AMD EPYC).", "Together these used 22 vCPU-minutes."]}}